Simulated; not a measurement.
{"formula": "YMgCu10", "space_group": "Pmmm", "property": "Bader charges", "method": {"name": "r²SCAN, with Bader's analysis of the density", "program": "our DFT code", "known_error": "In our tests on over 100 crystals, our DFT code's and VASP's mean charges of an element differed by 0.01 e in the median, and by about 0.3 e at most, in perchlorates, where our DFT code's match a calculation with all the electrons."}, "notes": ["Sites are numbered by element in the order of the structure's list, and are given only where an element's atoms differ by 0.05 e or more.", "A Bader charge is not an oxidation state: in a salt it's usually smaller, and in an alloy it also counts how the atoms share the space.", "Our own script averages the atoms' charges, and gives any maximum of the density on a bond between two like atoms of a non-metal or metalloid to those atoms.", "Electrons between the atoms, as in an electride, count as an atom's unless the density has a maximum there."], "structure": {"cell": {"a": 4.041, "b": 4.912, "c": 8.493}, "sites": [["Y", "1a", 0, 0, 0], ["Mg", "1g", 0, 0.5, 0.5], ["Cu", "1d", 0.5, 0, 0.5], ["Cu", "1f", 0.5, 0.5, 0], ["Cu", "2q", 0, 0, 0.3424], ["Cu", "2r", 0, 0.5, 0.1786], ["Cu", "4v", 0.5, 0.2489, 0.2516]], "relaxed_in": "r²SCAN", "starting_structure": "a calculated one from the Alexandria database"}, "values": {"mean_charges_e": {"Y": 1.75, "Mg": 1.59, "Cu": -0.33}, "charges_of_unlike_sites_e": {"Cu1": -0.25, "Cu2": -0.31, "Cu3": -0.41, "Cu4": -0.42, "Cu5": -0.28}, "mean_basin_volumes_Å3": {"Y": 15.1, "Mg": 6.7, "Cu": 14.7}}, "ground_state": {"method": "r²SCAN", "program": "our DFT code", "energy_above_hull_meV_per_atom": 31, "magnetic_order": "none"}, "run_times": {"this_property": ["Our DFT code, r²SCAN single point with Bader charges (12 atoms, 504 k-points): 69 s on 4 vCPUs (AMD EPYC)."]}}